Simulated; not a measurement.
{"formula": "SrS4O13", "space_group": "C2/c", "property": "electronic permittivity and Born charges", "method": {"name": "HSE06 perturbation theory, with the ions held, on the structure from r²SCAN", "program": "dft", "known_error": "In our tests of HSE06 on 19 crystals without moments, the electronic permittivity was typically 2% from the measured one, and at worst 35% too low."}, "notes": ["The indices and the reflectance, at normal incidence, hold well below the gap and above the vibrations, and the polarisability is by Clausius and Mossotti's relation. A single permittivity is a mean over directions, and the single index and the reflectance follow from the mean electronic permittivity. The principal indices are listed lowest first, and the birefringence is their spread.", "Tensors have x along a and y in the plane of a and b, and a Born tensor is that of the atom at its site's listed position, with a row for each direction of the field. An element's sites are numbered in the structure's order.", "The structure's stability wasn't tested in HSE06.", "The remaining notes are on the crystal's structure and ground state.", "The gap in r²SCAN is typically 20 to 30% too narrow, by our tests."], "values": {"electronic_permittivity": 2.41, "refractive_index": 1.55, "principal_refractive_indices": [1.522, 1.567, 1.568], "birefringence": 0.046, "reflectance_below_the_gap": 0.047, "electronic_polarisability_Å3_per_formula_unit": 18.6, "electronic_permittivity_tensor": [[2.41, 0, 0.07], [0, 2.45, 0], [0.07, 0, 2.37]], "born_charges_e": [{"site": "Sr", "mean": 2.92, "tensor": [[3.03, 0, -0.15], [0, 2.83, 0], [0.24, 0, 2.9]]}, {"site": "S1", "mean": 3.51, "tensor": [[3.4, 0, 0.95], [0.02, 3.52, 0.6], [0.25, -0.62, 3.6]]}, {"site": "S2", "mean": 3.46, "tensor": [[3.43, -0.36, 0.05], [-0.42, 3.85, 0.15], [0.26, -0.48, 3.11]]}, {"site": "O1", "mean": -1.61, "tensor": [[-1.48, 0, -1.38], [0, -0.86, 0], [-1.06, 0, -2.48]]}, {"site": "O2", "mean": -1.19, "tensor": [[-1.16, -0.31, 0.13], [-0.41, -1.19, 0.29], [0.36, 0.41, -1.21]]}, {"site": "O3", "mean": -1.18, "tensor": [[-1.49, 0.47, 0.33], [0.24, -1.12, -0.14], [0.24, -0.32, -0.92]]}, {"site": "O4", "mean": -1.6, "tensor": [[-1.3, -1.06, -0.23], [-0.85, -2.52, -0.42], [-0.11, -0.38, -0.97]]}, {"site": "O5", "mean": -1.22, "tensor": [[-1.12, -0.28, -0.26], [-0.45, -1.41, -0.5], [-0.4, -0.25, -1.11]]}, {"site": "O6", "mean": -1.29, "tensor": [[-0.99, 0.21, -0.38], [0.22, -1.11, 0.6], [-0.29, 0.53, -1.77]]}, {"site": "O7", "mean": -1.16, "tensor": [[-1.55, 0.28, 0.16], [0.42, -1.0, -0.17], [0.09, 0.05, -0.92]]}]}, "structure": {"cell": {"a": 9.079, "b": 11.556, "c": 9.392, "beta": 98.34}, "sites": [["Sr", "4e", 0, 0.1926, 0.25], ["S", "8f", 0.1006, 0.3307, 0.8845], ["S", "8f", 0.2389, 0.0534, 0.5778], ["O", "4e", 0, 0.6045, 0.25], ["O", "8f", 0.006, 0.2611, 0.9577], ["O", "8f", 0.1254, 0.0072, 0.1388], ["O", "8f", 0.1456, 0.4373, 0.9756], ["O", "8f", 0.1537, 0.3837, 0.3256], ["O", "8f", 0.1987, 0.1017, 0.4371], ["O", "8f", 0.2223, 0.2775, 0.8298]], "relaxed_in": "r²SCAN", "starting_structure": "a guess, made by putting other elements into another crystal's structure, and relaxing or resizing it with learned potentials"}, "ground_state": {"method": "r²SCAN", "program": "dft", "energy_above_hull_meV_per_atom": 0, "magnetic_order": "none"}, "run_times": {"this_property": ["HSE06 single point (36 atoms, 8 k-points): 37 s on 16 vCPUs (Intel Xeon).", "HSE06 DFPT permittivity and Born charges with their ground state (36 atoms, 8 k-points, further k-points of its own for the field's response): 2.2 min on 16 vCPUs (Intel Xeon).", "Together these used 46 vCPU-minutes."]}}